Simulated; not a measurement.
{"formula": "CuSO4", "space_group": "C2/c", "property": "phonon spectrum", "method": {"name": "harmonic phonons by finite displacements in r²SCAN", "program": "The DFT code for the forces and phonopy 4.13 for the interpolation, with our own scripts for the force constants and sums", "known_error": "In our tests of r²SCAN on magnetic insulators, mostly with a U, the highest optical frequency at Γ, without any longitudinal shift, was typically 1% from the measured one and at worst 35% (17 crystals), and the entropy, which lacks the spins' part, up to 22% too low (4)."}, "notes": ["The force constants are from frozen waves at 6 distinct wavevectors, on a superlattice that is at least 9 Å across.", "The LO–TO splitting is from Born charges and ε∞ found by perturbation theory with PBEsol+U, on the crystal as relaxed in PBEsol+U, with a U of 7 eV on Cu, so the longitudinal modes and the highest frequency are less sure than the rest.", "The optical frequencies at Γ are without the shift of the longitudinal modes.", "The sums over the modes are given whether or not the crystal survives to each temperature, and leave out anharmonicity, thermal expansion and the spins' part.", "An instability between the calculated wavevectors could be missed, as could a weak one to a uniform strain.", "The Debye temperature is that of a Debye spectrum with the same mean frequency, and can lie far from the usual one, which rests on the sound waves.", "The dispersion's lines are in the reciprocal axes of the conventional cell, and run from Γ up to the wave that doubles the primitive cell. A point with * is interpolated, which is least sure for the lowest branches, and can make a real mode imaginary. At ζ = 0 the longitudinal modes have their shift for that direction. On a superlattice under 10 Å across, a low mode with * can be off by half or more, as one was in our test of HfVGe. Here the interpolation may well make the lowest modes too soft.", "Wavevectors q are in the reciprocal axes of the conventional cell.", "The remaining notes are on the crystal's structure and ground state.", "r²SCAN can choose the wrong magnetic order, or give one to a crystal that really has none."], "caution": "Some of these results are doubtful; see the notes after them.", "values": {"has_imaginary_modes": false, "highest_frequency_cm-1": 1187, "optical_frequencies_at_gamma_cm-1": [116, 125, 131, 132, 161, 186, 186, 214, 241, 251, 277, 325, 334, 358, 385, 391, 405, 514, 530, 588, 615, 620, 620, 659, 674, 992, 993, 1045, 1060, 1062, 1077, 1080, 1166], "highest_longitudinal_frequency_at_gamma_cm-1": 1186, "frequencies_at_zone_boundary_cm-1": {"q = (1, 0, 0)": [32, 87, 98, 109, 139, 142, 148, 165, 191, 198, 230, 234, 240, 283, 302, 311, 366, 392, 394, 415, 515, 530, 604, 615, 620, 631, 661, 680, 982, 990, 1066, 1067, 1084, 1118, 1129, 1185], "q = (1/2, 1/2, 1/2)": [42, 56, 93, 102, 104, 149, 154, 168, 189, 205, 216, 228, 248, 277, 315, 319, 360, 390, 391, 406, 519, 528, 594, 616, 623, 630, 662, 677, 987, 991, 1058, 1063, 1087, 1095, 1123, 1183], "q = (0, 0, 1/2)": [44, 44, 87, 87, 107, 107, 159, 159, 181, 181, 211, 211, 293, 293, 324, 324, 377, 377, 397, 397, 525, 525, 599, 599, 628, 628, 668, 668, 992, 992, 1052, 1052, 1079, 1079, 1168, 1168], "q = (1/2, 1/2, 0)": [45, 73, 83, 98, 111, 138, 158, 168, 196, 197, 208, 224, 248, 280, 327, 334, 372, 372, 390, 398, 524, 524, 600, 608, 624, 630, 668, 671, 988, 990, 1053, 1072, 1074, 1097, 1124, 1183], "q = (1, 0, 1/2)": [61, 61, 106, 106, 143, 143, 172, 172, 191, 191, 226, 226, 243, 243, 341, 341, 361, 361, 401, 401, 522, 522, 616, 616, 622, 622, 671, 671, 986, 986, 1077, 1077, 1086, 1086, 1162, 1162]}, "dispersion_cm-1": {"(ζ, 0, 0)": {"ζ = 0": [0, 0, 0, 117, 125, 131, 132, 161, 186, 189, 216, 241, 251, 277, 327, 334, 385, 386, 391, 405, 514, 530, 588, 617, 620, 620, 659, 691, 992, 993, 1045, 1060, 1062, 1080, 1166, 1185], "ζ = 1/2*": [55, 75, 79, 91, 132, 144, 155, 162, 171, 199, 212, 216, 264, 281, 296, 337, 383, 385, 392, 407, 522, 524, 601, 610, 611, 632, 672, 678, 987, 993, 1055, 1065, 1079, 1098, 1142, 1185], "ζ = 1": [32, 87, 98, 109, 139, 142, 148, 165, 191, 198, 230, 234, 240, 283, 302, 311, 366, 392, 394, 415, 515, 530, 604, 615, 620, 631, 661, 680, 982, 990, 1066, 1067, 1084, 1118, 1129, 1185]}, "(0, ζ, 0)": {"ζ = 0": [0, 0, 0, 116, 125, 131, 134, 164, 186, 186, 214, 241, 277, 282, 325, 334, 358, 385, 391, 405, 514, 538, 588, 615, 620, 621, 659, 674, 992, 993, 1045, 1062, 1077, 1080, 1156, 1166], "ζ = 1/2*": [21, 67, 83, 116, 126, 129, 149, 181, 185, 195, 213, 236, 237, 283, 330, 350, 358, 371, 389, 399, 521, 527, 606, 607, 621, 622, 656, 677, 986, 991, 1056, 1068, 1095, 1097, 1138, 1152], "ζ = 1": [32, 87, 98, 109, 139, 142, 148, 165, 191, 198, 230, 234, 240, 283, 302, 311, 366, 392, 394, 415, 515, 530, 604, 615, 620, 631, 661, 680, 982, 990, 1066, 1067, 1084, 1118, 1129, 1185]}, "(0, 0, ζ)": {"ζ = 0": [0, 0, 0, 117, 125, 131, 132, 161, 186, 187, 216, 241, 251, 277, 334, 341, 371, 385, 391, 405, 514, 530, 588, 620, 620, 626, 659, 676, 992, 993, 1045, 1060, 1077, 1080, 1166, 1167], "ζ = 1/4*": [24, 33, 51, 100, 109, 139, 148, 151, 184, 185, 214, 220, 271, 295, 317, 344, 371, 383, 393, 402, 518, 529, 591, 610, 626, 627, 662, 674, 992, 993, 1047, 1057, 1077, 1080, 1167, 1168], "ζ = 1/2": [44, 44, 87, 87, 107, 107, 159, 159, 181, 181, 211, 211, 293, 293, 324, 324, 377, 377, 397, 397, 525, 525, 599, 599, 628, 628, 668, 668, 992, 992, 1052, 1052, 1079, 1079, 1168, 1168]}}, "density_of_states": {"bin_width_cm-1": 100, "percent_of_modes": [9, 18, 12, 15, 2, 7, 15, 0, 0, 6, 11, 6]}, "mean_frequency_cm-1": 496, "mean_frequency_by_element_cm-1": {"Cu": 203, "S": 674, "O": 525}, "debye_temperature_of_the_mean_frequency_K": 952, "widest_gap_cm-1": 289, "branch_groups": [{"branches": 20, "range_cm-1": [0, 415], "kinetic_energy_percent": {"O": 60, "Cu": 29, "S": 11}}, {"branches": 2, "range_cm-1": [514, 538], "kinetic_energy_percent": {"O": 92}}, {"branches": 4, "range_cm-1": [588, 634], "kinetic_energy_percent": {"O": 79, "S": 19}}, {"branches": 2, "range_cm-1": [655, 693], "kinetic_energy_percent": {"O": 77, "S": 20}}, {"branches": 2, "range_cm-1": [982, 994], "kinetic_energy_percent": {"O": 99}}, {"branches": 6, "range_cm-1": [1045, 1187], "kinetic_energy_percent": {"O": 57, "S": 43}}], "zero_point_energy_meV_per_atom": 92.3, "vibrational_free_energy_meV_per_atom": {"50 K": 92, "100 K": 90, "200 K": 81, "298 K": 66, "600 K": -11, "1000 K": -164}, "vibrational_entropy_J_per_K_mol_atoms": {"50 K": 1.7, "100 K": 5.1, "200 K": 11.8, "298 K": 17.5, "600 K": 30.8, "1000 K": 42.3}, "isochoric_heat_capacity_J_per_K_mol_atoms": {"50 K": 3.0, "100 K": 7.0, "200 K": 12.5, "298 K": 16.1, "600 K": 21.4, "1000 K": 23.5}, "isochoric_specific_heat_at_298_K_J_per_g_K": 0.605, "mean_on_site_force_constant_N_per_m": {"Cu": 221, "S": 1171, "O": 368}, "rms_displacement_along_one_axis_at_298_K_Å": null, "rms_displacement_along_one_axis_at_0_K_Å": null, "rms_displacement_by_axis_at_298_K_Å": null}, "measured": ["Measured on CuSO4 (Pnma): heat capacity 24.09 cal/(mol K) (273 to 293 K).", "Measured on CuSO4 (Pnma): heat capacity 100 J/(mol K), or 16.7 J/(K·mol of atoms) (291 K).", "Measured on CuSO4 (α): heat capacity 98.9 J/(mol K) (298 K).", "Measured on CuSO4 (Pnma): highest zone-centre phonon 1195 cm⁻¹ (powder, Raman).", "Measured on CuSO4 (orthorhombic, Pnma): standard entropy 113.4 J/(mol K) (298 K).", "Measured on CuSO4 (rhombic, Pnma): standard entropy 109.2 J/(mol K) (298 K).", "Measured on CuSO4 (Pnma): standard entropy 109 J/(mol K)."], "structure": {"cell": {"a": 7.618, "b": 5.432, "c": 7.477, "beta": 97.14}, "sites": [["Cu", "4c", 0.25, 0.25, 0], ["S", "4e", 0, 0.0881, 0.25], ["O", "8f", 0.0219, 0.243, 0.091], ["O", "8f", 0.1623, 0.0637, 0.7871]], "relaxed_in": "r²SCAN", "starting_structure": "a calculated one from the Alexandria database"}, "ground_state": {"method": "r²SCAN", "program": "dft", "energy_above_hull_meV_per_atom": 6, "magnetic_order": "antiferromagnetic"}, "notes_on_the_results": {"notes": ["No mode is imaginary at the wavevectors that were calculated. Between them the interpolation dips to 25i cm⁻¹ in a few modes, which is probably its own error. Calculated directly at q = (1/5, 1/5, 1/5), where it gave 25i, the lowest mode is 23 cm⁻¹.", "The zone's boundary is listed only where a wave doubles the cell. The softest mode there has 50% of its kinetic energy on Cu and 49% on O. O moves furthest.", "The displacements are unsettled and may be far off, and the sums at 50 to 200 K are less sure than the rest, since they rest on the longest waves, which the interpolation makes too soft.", "The forces are those of its calculated antiferromagnetic order at 0 K.", "The remaining notes are on the crystal's structure and ground state.", "The crystal lies 6 meV per atom above another structure of this formula, a measured one (COD 9009830) in space group Pnma.", "Without a U, the gap in r²SCAN of a compound with moments on an open d shell can be several times too narrow."]}, "run_times": {"this_property": ["r²SCAN single point, 111 runs (spin-polarised): from 10 s (12 atoms, 192 k-points) to 90 s (60 atoms, 36 k-points) on 16 vCPUs, summing to 67 min.", "PBEsol+U single point, 4 runs (12 atoms, spin-polarised): from 6 s to 8 s (both of those: 32 k-points, light settings) on 4 vCPUs (AMD EPYC), summing to 29 s.", "PBEsol+U single point (12 atoms, 256 k-points, spin-polarised): 14 s on 16 vCPUs (AMD EPYC).", "PBEsol+U search for the lowest filling of the orbitals, 2 runs (12 atoms, 18 k-points, spin-polarised, light settings): 5 s each on 4 vCPUs (AMD EPYC).", "PBEsol+U relaxation (12 atoms, 63 k-points, spin-polarised, 7 steps): 13 s on 16 vCPUs (AMD EPYC).", "PBEsol+U single point with band energies, 2 runs (12 atoms, 256 k-points, spin-polarised): 11 s (bands at 235 k-points) and 18 s (bands at 144 k-points) on 16 vCPUs (AMD EPYC).", "PBEsol+U DFPT permittivity and Born charges with their ground state (12 atoms, 100 k-points, further k-points of its own for the field's response, spin-polarised): 25 s on 16 vCPUs (AMD EPYC).", "phonopy, phonon spectrum and thermal properties from given force constants (12 atoms): 11 s on 4 vCPUs (Intel Xeon).", "phonopy, phonon density of states from given force constants (12 atoms): 4 s on 4 vCPUs (Intel Xeon).", "phonopy, phonon dispersion from given force constants (12 atoms): 2 s on 4 vCPUs (Intel Xeon).", "Together these used 18 vCPU-hours."]}}